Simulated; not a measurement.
{"formula": "K2SO4", "space_group": "Pnma", "property": "relaxed structure and ground state", "method": {"name": "B3LYP", "program": "dft", "in_general": "The crystal is relaxed with density functional theory in a plane-wave PAW code, using B3LYP, a hybrid functional that was fitted to molecules, with a fifth of exact exchange, with spin. DFT starts from a learned potential's guess (PET-MAD or PET-OMat) where that lies near the starting structure, and from the starting structure too where the guess goes far. A few collinear magnetic orders are tried wherever a moment survives, and the relaxation keeps the starting symmetry unless such an order lowers it. All this is at 0 K, for perfectly ordered crystals, without zero-point energy, spin–orbit coupling, a Hubbard U or long-range dispersion forces. Here r²SCAN relaxes each crystal first and searches its magnetic orders. B3LYP then relaxes it again on a coarser k-mesh, and its energy is corrected to the usual mesh by the change that r²SCAN shows between the two. In HSE06, where we tested it, that leaves an error of about 2 meV per atom in an insulator, and up to 20 in a metal. Where both functionals give a crystal no moments and a gap of over 0.15 eV, and r²SCAN shows that the coarser mesh displaces its structure, that is corrected in the same way."}, "structure": {"cell": {"a": 7.567, "b": 5.895, "c": 10.24}, "sites": [["K", "4c", 0.0008, 0.25, 0.2056], ["K", "4c", 0.3233, 0.25, 0.9184], ["S", "4c", 0.2723, 0.25, 0.5829], ["O", "4c", 0.1928, 0.25, 0.4497], ["O", "4c", 0.4668, 0.25, 0.5739], ["O", "8d", 0.2116, 0.0441, 0.6538]], "relaxed_in": "B3LYP", "starting_structure": "a measured one from the Crystallography Open Database", "before_relaxation": {"space_group": "Pnma", "cell": {"a": 7.478, "b": 5.77, "c": 10.071}, "sites": [["K", "4c", 0.0109, 0.25, 0.2045], ["K", "4c", 0.326, 0.25, 0.9106], ["S", "4c", 0.267, 0.25, 0.5801], ["O", "4c", 0.2024, 0.25, 0.4415], ["O", "4c", 0.4632, 0.25, 0.5838], ["O", "8d", 0.1983, 0.0412, 0.6478]]}}, "values": {"volume_Å3_per_atom": 16.31, "density_g_per_cm3": 2.53, "formation_energy_eV_per_atom": -1.951, "band_gap_eV": 7.24, "least_direct_gap_eV": 7.24, "magnetic_order": "none"}, "measured": ["Measured at 296 K: a = 7.478 Å, b = 5.770 Å and c = 10.071 Å (Ojima et al., Acta Crystallographica B, 1995; COD 2101318). The relaxed volume is 5.1% larger. In the measured cell, the relaxed fractional coordinates put every atom within 0.12 Å of its measured place."], "notes_on_the_results": {"notes": ["Relaxed K₂SO₄: space group Pnma, 28 atoms in the primitive cell, 16.31 Å³ per atom, 2.53 g/cm³", "Neighbours: K1 has 9 O (7 at 2.77 to 2.89 and 2 at 3.25 Å). K2 has 10 O at 2.70 to 3.26 Å [1 more O at 3.69 Å]. S has 4 O (1 at 1.47 and 3 at 1.49 Å). O1 has 1 S at 1.49 Å and 5 K at 2.82 to 3.11 Å. O2 has 1 S at 1.47 Å and 4 K (1 at 2.70, 1 at 2.87 and 2 at 3.25 Å). O3 has 1 S at 1.49 Å and 5 K at 2.77 to 3.26 Å. The shortest K–S distance is 3.40 Å and K–K 3.82 Å.", "Formation energy: −1.951 eV per atom, from bcc K (space group Im-3m), orthorhombic S₈ (space group Fddd) and O₂ molecules.", "Magnetism: no moments.", "r²SCAN had relaxed the crystal to 15.35 Å³ per atom.", "Band gap (B3LYP): 7.24 eV, direct, at Γ. On this structure r²SCAN's gap is 5.91 eV, and direct."]}, "run_times": {"this_calculation": ["r²SCAN single point, 2 runs (28 atoms): 13 s (8 k-points) and 1.9 min (24 k-points, spin-polarised) on 4 vCPUs.", "r²SCAN single point, 2 runs (28 atoms, 90 k-points): 8 to 9 s each on 16 vCPUs.", "r²SCAN relaxation (28 atoms, 24 k-points, 6 steps): 17 s on 16 vCPUs (AMD EPYC).", "B3LYP relaxation (28 atoms, 8 k-points, 8 steps): 3.7 min on 16 vCPUs (AMD EPYC).", "r²SCAN single point with band energies (28 atoms, 24 k-points, bands at 57 k-points): 13 s on 16 vCPUs (AMD EPYC).", "r²SCAN single point with band energies (28 atoms, 24 k-points, bands at 4 k-points): 27 s on 4 vCPUs (Intel Xeon).", "B3LYP single point (28 atoms, 18 k-points): 63 s on 16 vCPUs (AMD EPYC).", "Together these used 98 vCPU-minutes."]}}